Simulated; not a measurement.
{"formula": "La2Au4GeBi", "space_group": "P-3m1", "property": "relaxed structure and formation energy", "method": {"name": "r²SCAN", "program": "dft", "known_error": "On alloys and other crystals with few anions or none in our tests, it missed measured formation enthalpies by 0.05 eV per atom and volumes by 1.5% on average. Its competing phases and elements may have used any of our builds. Put on one zero, their energies agreed within 0.13 meV per atom in nine of ten, but about one magnetic run in fifty ended in another state."}, "notes": ["A learned potential took the relaxation's first steps, and DFT finished it. No distortion of lower symmetry was looked for, except any that an order of spins or orbitals brings, so the crystal may be unstable against one.", "The values with spin–orbit coupling rest on a further run, with no atom moved. All the others leave it out.", "The hull is built from a list of measured and predicted phases of these elements, in the same method. Most of those were relaxed by a learned potential and then loosely by DFT, which in a few left the potential's cell as it was.", "In our tests the cohesive energies of 22 transition metals missed by 0.4 eV per atom on average, and a compound carries its elements' errors in proportion.", "Without spin–orbit coupling, which lowers free atoms of Tl, Pb, Bi and Po, the cohesive energy is too high.", "The states at the Fermi level are averaged over about 0.1 eV.", "A label such as Au1 counts that element's sites, in the structure's order.", "Our list of phases has no other structure of this formula, so none was compared."], "structure": {"cell": {"a": 4.772, "c": 9.79}, "sites": [["La", "2d", "1/3", "2/3", 0.2423], ["Au", "2d", "1/3", "2/3", 0.6173], ["Au", "2d", "1/3", "2/3", 0.9151], ["Ge", "1a", 0, 0, 0], ["Bi", "1b", 0, 0, 0.5]], "relaxed_in": "r²SCAN", "before_relaxation": {"source": "a calculated one from the Open Quantum Materials Database", "space_group": "P-3m1", "cell": {"a": 4.811, "c": 9.785}, "sites": [["La", "2d", "1/3", "2/3", 0.2424], ["Au", "2d", "1/3", "2/3", 0.6154], ["Au", "2d", "1/3", "2/3", 0.9138], ["Ge", "1a", 0, 0, 0], ["Bi", "1b", 0, 0, 0.5]]}}, "values": {"formation_energy_eV_per_atom": -0.708, "energy_above_hull_meV_per_atom": 87, "cohesive_energy_eV_per_atom": 4.17, "band_gap_eV": 0.0, "states_at_fermi_level_per_eV_per_atom": 0.4, "unenhanced_sommerfeld_coefficient_mJ_per_K2_per_mol_of_atoms": 0.95, "density_g_per_cm3": 11.59, "volume_Å3_per_atom": 24.13, "magnetic_order": "none", "formation_energy_with_spin_orbit_eV_per_atom": -0.703, "band_gap_with_spin_orbit_eV": 0.0, "states_at_fermi_level_with_spin_orbit_per_eV_per_atom": 0.4, "dimensions_of_bonding": 3, "is_polar": false, "nearest_neighbours_Å": {"Au–Ge": 2.88, "Au–Au": 2.92, "Au–Bi": 2.98, "La–Au": 3.08}, "neighbours": {"La": "8 Au (7 at 3.08 to 3.20 and 1 at 3.67 Å), 3 Ge at 3.64 Å and 3 Bi at 3.74 Å", "Au1": "4 Au (1 at 2.92 and 3 at 3.59 Å), 3 Bi at 2.98 Å and 4 La (3 at 3.08 and 1 at 3.67 Å)", "Au2": "3 Ge at 2.88 Å, 4 Au (1 at 2.92 and 3 at 3.22 Å) and 4 La (3 at 3.16 and 1 at 3.20 Å)", "Ge": "6 Au at 2.88 Å and 6 La at 3.64 Å", "Bi": "6 Au at 2.98 Å and 6 La at 3.74 Å"}, "lowest_mixture_of_other_formulas": [{"formula": "La14Au51", "space_group": "P-6", "share_of_atoms": 0.358, "formation_energy_eV_per_atom": -0.712, "structure_is_from": "the Materials Project"}, {"formula": "La3Au3Bi4", "space_group": "I-43d", "share_of_atoms": 0.312, "formation_energy_eV_per_atom": -0.942, "structure_is_from": "the Materials Project"}, {"formula": "La3Au4Ge4", "space_group": "C2/m", "share_of_atoms": 0.182, "formation_energy_eV_per_atom": -0.829, "structure_is_from": "Alexandria"}, {"formula": "LaAu2Ge2", "space_group": "I4/mmm", "share_of_atoms": 0.147, "formation_energy_eV_per_atom": -0.643, "structure_is_by_analogy": true}], "energy_above_that_mixture_meV_per_atom": 87}, "notes_on_the_results": {"notes": ["The formation energy is relative to double hcp La, fcc Au, diamond Ge and rhombohedral Bi.", "No lower state came from starting with parallel spins."]}, "run_times": {"relaxation_and_ground_state": ["The learned potential PET-MAD, first guess at the structure, which DFT may not use (8 atoms): 8 s on 4 vCPUs (AMD EPYC).", "r²SCAN single point, 5 runs (8 atoms): from 9 s (243 k-points, light settings) to 16 s (243 k-points, spin-polarised, light settings) on 4 vCPUs (AMD EPYC), summing to 67 s.", "r²SCAN relaxation (8 atoms, 243 k-points, 5 steps): 10 s on 16 vCPUs (AMD EPYC).", "r²SCAN single point with band energies (8 atoms, 243 k-points, bands at 139 k-points): 12 s on 16 vCPUs (AMD EPYC).", "r²SCAN single point with density of states (8 atoms, 108 k-points, 864-point k-mesh for the density of states): 18 s on 4 vCPUs (AMD EPYC).", "r²SCAN+SOC single point with density of states (8 atoms, 108 k-points, 864-point k-mesh for the density of states): 21 s on 16 vCPUs (AMD EPYC).", "Together these used 18 vCPU-minutes."]}}